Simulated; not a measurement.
{"material": "amorphous Zn₅₁In₃₃Mg₁₆ oxide", "nominal_atomic_percent": {"In": 15.24, "Mg": 7.39, "O": 53.81, "Zn": 23.56}, "how_its_cells_were_made": "The learned potential PET-MAD-S 1.6 cooled 6 melts of about 101 atoms (starting temperature 2700 to 3200 K) at 60 to 71 K/ps, with its pressure corrected to DFT's, to 45% of their starting temperature, and then to 300 K in a few ps. VASP, in r²SCAN+rVV10 without spin, then relaxed each glass's atoms and volume at 0 K. Springs kept the hot anions from pairing. So fast a quench leaves more disorder than a real glass has, and the composition may really crystallise or unmix.", "cell": "Number 5 of 6. One cell's values scatter about the glass's.", "atoms_in_the_cell": {"In": 16, "Mg": 7, "O": 55, "Zn": 24}, "structure": {"method": "A learned potential's quench, last relaxed in r²SCAN+rVV10 by our DFT code.", "cubic_cell_side_angstrom": 10.894, "positions_angstrom": {"In": [[6.65, 9.28, 2.17], [7.0, 10.26, 5.68], [1.89, 5.8, 9.91], [3.71, 5.65, 1.71], [4.86, 6.63, 7.7], [3.91, 0.82, 1.71], [10.38, 6.28, 3.42], [8.0, 4.49, 8.41], [1.08, 3.08, 1.36], [4.97, 7.67, 4.86], [9.95, 7.29, 8.83], [3.18, 2.8, 4.55], [2.41, 5.87, 4.69], [9.14, 0.85, 3.1], [6.53, 1.41, 10.18], [7.85, 7.05, 5.77]], "Mg": [[1.67, 1.09, 7.32], [9.16, 2.23, 0.35], [0.31, 3.23, 4.32], [6.79, 8.82, 9.26], [6.76, 3.7, 1.16], [10.73, 5.16, 6.72], [9.3, 9.8, 0.09]], "O": [[1.91, 2.74, 8.36], [2.39, 1.51, 0.43], [0.41, 9.57, 10.76], [0.53, 6.57, 5.25], [0.15, 6.65, 10.74], [4.49, 1.46, 3.64], [8.77, 8.8, 5.1], [8.63, 5.68, 4.3], [5.61, 1.9, 1.12], [3.47, 7.14, 3.27], [8.57, 0.62, 10.35], [6.5, 3.94, 3.52], [4.6, 9.53, 4.19], [3.5, 5.27, 8.66], [4.73, 9.77, 1.36], [4.3, 3.41, 6.19], [6.15, 10.62, 9.17], [3.39, 4.56, 3.47], [6.36, 8.45, 6.53], [8.1, 2.39, 2.04], [7.15, 0.18, 3.73], [9.04, 6.19, 7.19], [10.55, 1.31, 1.54], [8.11, 5.24, 1.49], [10.76, 4.38, 2.76], [8.66, 5.94, 9.81], [4.77, 8.34, 8.88], [2.34, 0.94, 5.53], [6.54, 8.11, 0.26], [10.53, 10.64, 4.33], [0.83, 6.21, 8.11], [6.54, 7.61, 3.42], [2.93, 7.3, 0.39], [9.79, 3.55, 7.55], [8.59, 0.32, 6.69], [1.6, 2.26, 3.26], [9.44, 2.48, 4.57], [4.87, 2.47, 9.16], [5.4, 5.09, 0.64], [10.58, 3.5, 10.67], [5.32, 0.37, 6.58], [0.3, 8.95, 7.45], [7.58, 3.24, 10.21], [8.78, 8.98, 9.21], [5.88, 6.0, 5.84], [8.7, 9.74, 1.94], [6.22, 5.59, 8.86], [2.23, 10.42, 2.4], [1.48, 4.09, 5.7], [10.87, 0.76, 8.33], [2.39, 4.5, 0.56], [3.28, 7.11, 6.22], [0.23, 7.95, 2.6], [2.76, 10.86, 8.56], [7.08, 3.21, 6.84]], "Zn": [[4.94, 4.33, 9.74], [9.74, 5.22, 0.36], [3.38, 8.95, 2.71], [4.54, 10.21, 8.19], [1.37, 0.39, 3.9], [5.45, 2.18, 7.29], [9.78, 9.03, 3.43], [7.0, 6.25, 10.82], [1.46, 7.61, 6.81], [10.08, 9.91, 6.15], [1.0, 10.05, 8.98], [3.1, 1.75, 9.56], [9.01, 0.06, 8.56], [8.79, 2.28, 6.38], [6.03, 4.13, 5.39], [7.05, 5.86, 2.98], [4.54, 8.36, 10.82], [1.04, 0.12, 0.95], [1.09, 8.01, 0.88], [4.06, 0.14, 5.14], [2.79, 4.05, 7.31], [6.32, 1.91, 3.09], [0.02, 2.71, 8.9], [8.61, 3.83, 3.35]]}}, "density": {"method": "The volume that VASP's r²SCAN+rVV10 gave after the learned potential's quench.", "known_error": "It was 4% from the measured density (root mean square) in 45 oxide glasses and dense films.", "g_per_cm3": 5.72}, "thermal_conductivity": {"method": "Calculated by the harmonic theory of Allen and Feldman, in r²SCAN+rVV10 without spin, by our plane-wave PAW DFT code. That relaxed the cell's atoms again at its volume, to 0.003 eV/Å, and found its force constants by perturbation theory, at 500 eV and Γ. They were interpolated to 4×4×4 wavevectors, with the long-ranged forces of the Born charges. A mode's diffusivity sums its couplings to the others by the heat flux, and we gave that sum's delta function a Gaussian's standard deviation of 0.99 meV, which is four spacings of the lower half of the modes. The modes have Bose–Einstein statistics, and the structure is frozen at every temperature. Anharmonicity, the long free paths of sound waves, any electrons' heat and a film's interfaces are left out.", "known_error": "It usually reads low, and it failed its check on films. For about 55 bulk oxide glasses at room temperature, it gave a median 0.8 of the measured value, and 0.65 to 1.1 for eight in ten. About a quarter of those were measured as diffusivities, which we multiplied by our own heat capacities. For 19 oxide and nitride films the median was 0.8 too, but that range was 0.5 to 1.6, and it predicted the changes between one laboratory's films no better than assuming none. In–Zn and In–Ga–Zn oxides read 0.45 to 0.75, and no oxide of Hf or Zr could be checked. Other temperatures are nearly unchecked, and the cold values can be much lower still, as Si₃N₄'s was at 100 K.", "cautions": ["Some of these results are doubtful; see the notes after them."], "at_300_k_w_per_m_k": 0.782, "along_x_y_and_z_at_300_k_w_per_m_k": [0.824, 0.729, 0.792], "by_temperature_w_per_m_k": {"100 K": 0.459, "150 K": 0.59, "200 K": 0.68, "250 K": 0.74, "300 K": 0.782, "400 K": 0.832, "500 K": 0.858, "600 K": 0.874}, "notes_on_the_results": {"cautions": ["In this cell, the Bragg reflections are near or over our limit for a glass, so there may be some crystalline order."]}}, "dielectric_response": {"method": "Perturbation theory in r²SCAN+rVV10 by our DFT code, on a shifted 2×2×2 mesh, with the ions' part from the harmonic modes at Γ. One soft mode can dominate that part in a cell.", "known_error": "These weren't themselves checked against measurements. In 356 oxide cells both constants were a median 2% above those of a method in VASP, whose static constant erred by about 25% against measured oxides. That one was 1.6 to 1.8 times too high for five of nine films with much La or Zr, and only 0.4 to 0.6 of the four highest measured constants, those of Nb₂O₅, SrTa₂O₆, LaLuO₃ and a bismuth borate.", "electronic_dielectric_constant": 4.17, "static_dielectric_constant": 11.9, "mean_born_charges_e": {"In": 3.12, "Mg": 2.02, "O": -2.07, "Zn": 2.09}}, "run_times": ["r²SCAN+rVV10 relaxation, perturbation theory with a field and Allen–Feldman sums in our DFT code (102 atoms): 693 s on 16 vCPUs (AMD EPYC)."]}